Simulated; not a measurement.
{"formula": "MgCd3Te4", "space_group": "Amm2", "property": "surface energy and band edges", "of": {"face": "(0 1 0)", "termination": "half a plane of Cd2Te2, with MgCdTe2 at 2.29 Å beneath it as cut"}, "method": {"name": "r²SCAN+rVV10 on a slab, with HSE06 for the band edges that are marked so", "program": "dft", "known_error": "In our tests on ten faces, ionisation energies were on average 0.4 eV off in HSE06 and 0.8 in r²SCAN, and up to 1.1 and 1.7 too low (MgO), and seven faces' affinities 0.3 and 0.4 eV off on average, and up to 0.9 and 1.2; the surface energy is untested."}, "notes": ["The cut leaves half of one plane on each side, and a face that ends in a whole plane can have very different values.", "The cut breaks 6.7 Cd–Te (2.82 Å) bonds per nm², for the two new faces together.", "The slab is bare and stoichiometric. A learned potential (PET-OMat) chose its cut and starting positions, from which r²SCAN+rVV10 relaxed it, with its middle held. A reconstruction may have been missed.", "The remaining notes are on the crystal's structure and ground state.", "The gap in r²SCAN+rVV10 is typically 20 to 30% too narrow, by our tests.", "With spin–orbit coupling a gap in r²SCAN+rVV10 is usually too narrow, so it needn't be nearer the real one than the gap without."], "values": {"surface_energy_J_per_m2": 0.47, "ionisation_energy_eV": 5.78, "electron_affinity_eV": 4.25, "ionisation_energy_hse06_eV": 6.01, "electron_affinity_hse06_eV": 4.1, "gap_at_face_eV": 1.53, "tensile_surface_stress_averaged_over_directions_N_per_m": 0.2, "outer_atoms_move_out_from_slab_middle_A": {"Te": 0.2, "Cd": -0.64}}, "structure": {"cell": {"a": 4.596, "b": 9.184, "c": 12.992}, "sites": [["Mg", "2a", 0, 0, 0], ["Cd", "2a", 0, 0, 0.498], ["Cd", "4e", 0.5, 0.2488, 0.249], ["Te", "2b", 0.5, 0, 0.1212], ["Te", "2b", 0.5, 0, 0.6239], ["Te", "4d", 0, 0.247, 0.8752]], "relaxed_in": "r²SCAN+rVV10", "starting_structure": "a calculated one, made by putting other elements into a structure from the Materials Project or the Crystallography Open Database and relaxing it with the learned potential PET-OMat", "slab": {"atoms": 40, "thickness_A": 23.0, "surface_cell": {"a": 4.6, "b": 12.99, "gamma": 90.0}}}, "ground_state": {"method": "r²SCAN+rVV10", "program": "dft", "energy_above_hull_meV_per_atom": 2, "magnetic_order": "none"}, "notes_on_the_results": {"notes": ["The values leave out spin–orbit coupling, which takes the crystal's gap from 1.53 to 1.28 eV, and can move both band edges.", "Another cut of this face gives 0.4 J/m², as the mean of its two sides."]}, "run_times": {"this_property": ["The learned potential PET-OMat, first guess at the structure, which DFT may not use (8 atoms): 8 s on 4 vCPUs (Intel Xeon).", "The learned potential PET-OMat, screening and relaxations of candidate slabs, 3 runs (at most 128 atoms): from 24 s (1 face) to 2.2 min (13 faces) on 16 vCPUs, summing to 3.2 min.", "r²SCAN+rVV10 single point, 12 runs (cell with vacuum): from 18 s (32 atoms, 9 k-points) to 48 s (40 atoms, 10 k-points) on 16 vCPUs (AMD EPYC), summing to 6.7 min.", "r²SCAN+rVV10 single point, 10 runs: from 11 s (8 atoms, 60 k-points) to 2.6 min (24 atoms, 10 k-points, cell with vacuum) on 4 vCPUs, summing to 7.9 min.", "r²SCAN+rVV10 relaxation in a fixed cell, 9 runs (cell with vacuum): from 22 s (24 atoms, 8 k-points, 4 steps) to 80 s (40 atoms, 8 k-points, 5 steps) on 16 vCPUs (AMD EPYC), summing to 7.8 min.", "r²SCAN+rVV10 relaxation in a fixed cell (24 atoms, 8 k-points, cell with vacuum, 6 steps): 2.6 min on 4 vCPUs (Intel Xeon 6975P-C).", "r²SCAN+rVV10 single point with band energies, 5 runs (cell with vacuum): from 56 s (48 atoms, 9 k-points, bands at 12 k-points) to 98 s (40 atoms, 10 k-points, bands at 18 k-points) on 16 vCPUs (AMD EPYC), summing to 6.3 min.", "r²SCAN+rVV10 single point with band energies (8 atoms, 45 k-points, bands at 1 k-point): 10 s on 4 vCPUs (AMD EPYC).", "HSE06 single point with band energies (8 atoms, 45 k-points, bands at 1 k-point): 20 s on 16 vCPUs (AMD EPYC).", "HSE06 single point, 5 runs (cell with vacuum): from 4.7 min (24 atoms, 3 k-points) to 34 min (32 atoms, 4 k-points) on 16 vCPUs (AMD EPYC), summing to 82 min.", "Together these used 29 vCPU-hours.", "These runs were for 5 cuts of its faces together."]}}